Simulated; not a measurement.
{"property": "hyperfine couplings of a paramagnetic defect, as ESR and ENDOR would see them", "host": "anatase TiO₂", "formula": "TiO2", "defect": "vanadium (V, which isn't a vacancy) on a site of Ti", "symbol": "V_Ti", "charge": -1, "spin_S": "1", "method": "Every coupling is calculated by DFT, and not measured, in the plane-wave PAW program VASP 6.6.1 (a patched build), with the tensors as in Szász, Hornos, Marsman and Gali (Phys. Rev. B 88, 075202). Each is under its method's name: the screened hybrid HSE06; DD-PBE0, an unscreened hybrid with a share of 1/ε∞ = 0.166 of exact exchange (with ε∞ from r²SCAN in our DFT code); the meta-GGA r²SCAN; or the GGA PBEsol. With less exact exchange a trapped carrier tends to spread further. The cell has 162 sites, on r²SCAN's lattice from our DFT code, with the Γ point alone, a cutoff of 400 eV and the PAW files O, Ti_sv and V_pv. The starting structure and the spin came from an earlier search over sites, shapes and spins, in r²SCAN and HSE06 in our DFT code. HSE06 relaxed it at that spin, aiming at forces under 0.05 eV/Å. Each method was then made self-consistent at that one structure and spin, from HSE06's orbitals. The contact term includes VASP's perturbative term for the core's polarisation at O, Ti and V, which VASP finds with a GGA's potential in every method. No zero-field splitting is given, since this method can't give one for spins on heavier atoms or on separate anions. The calculation is scalar-relativistic, with no spin–orbit coupling, and so has no g shift and no orbital term. It has no vibrations either. Nuclear spins, moments and abundances are from EasySpin's table, after Stone (IAEA INDC(NDS)-0658 and 0650). For V the quadrupole moment is from Stone's later table (INDC(NDS)-0833).", "lab_check": "For transition-metal guests' own nuclei, the method missed its check against 28 measured couplings: HSE06's median error in a coupling's size was 39%, with 8 within 30%. DD-PBE0's was 39%, r²SCAN's 51% and PBEsol's 48%. Even the 16 d³ and d⁵ ions of V to Fe, which have little orbital moment, were all too small in size in HSE06, by 30 to 57%. The 5 d⁷ and d⁸ ions of Co, Ni and Cu, whose orbital term is left out, were all too large, by 15 to 216%. For nuclei other than transition-metal guests' own, the method passed its check against 73 measured couplings of 45 centres: HSE06's median error in a coupling's size was 7%, with 65 within 30%. DD-PBE0's was 7%, r²SCAN's 10% and PBEsol's 19%. HSE06's median error in 16 measured quadrupole couplings' sizes was 8%, and 58 of 71 centres had the point group of their source's model. Signs weren't checked, and many of the measured values were read from abstracts or from others' tables. Another 8 measured centres have no finished calculation.", "known_error": "In tests in HSE06 on a few centres, the largest coupling of the atom with the most spin changed by up to 7% in a cell twice as large (5 centres, in SiC, AlN, Si₃N₄ and HfO₂), by up to 3% with a higher cutoff and finer grids (9 centres), and by under 1% when relaxed further (10). In the first two of those tests, weaker couplings changed by up to 11% and 6%. All of those were at the Γ point. For five more centres in smaller cells of InGaZnO₄, In₂O₃ and ZnO, three of them at a mean-value point, the higher cutoff and finer grids changed none by over 4%. In narrower gaps the spin reaches further, and the errors are larger: for Se⁺ in Si, in PBEsol, 512 sites on a mesh changed the nearest Si's coupling by about 20%, and a weaker one by over a factor of two. Each PAW file was tested on a few small radicals or free ions, against all-electron X2C in PySCF in the same functional, with the coupling's operator by our own code. Each isotope below has VASP's error in a for the worst test with s-like spin, and for the worst with pure p or d spin, whose a comes from polarisation alone, where there was such a test. Those errors are percentages of the all-electron HSE06 value, and a positive one lies on the side away from zero. With p or d spin, much of r²SCAN's and PBEsol's difference from HSE06 in a is this error in the core's treatment, so b and the atoms' spins compare the functionals more fairly. The field gradients weren't tested in that way. Quadrupole couplings of B, Zn, Ga, Ge and In may be somewhat off. Searching 47 defects again, with three times the random moves, found a state that was over 0.1 eV lower at 5 of their 154 stable charges (3%), all in oxides.", "definitions": "Couplings are for H = S·A·I, with the state's whole spin S, and include the sign of the isotope's magnetic moment. The isotropic part a is the contact term. The axial part b is half of the dipolar principal value of largest size, so an axial tensor has a + 2b along its axis and a − b across it. At g = 2, 28.0 MHz splits a line by 1 mT. Vzz is the electric field gradient's principal value of largest size, and η is |Vxx − Vyy|/|Vzz|. In the methods other than HSE06, b and Vzz are from the principal values whose axes lie nearest to HSE06's. An atom's spin is the net spin, in electrons, of all the space that is nearer to it than to any other atom, so a vacancy's is shared among its neighbours. The parts by angular momentum are those within its PAW sphere, which misses much of a diffuse orbital and can take in some of a neighbour's. Places are in Å from the defect's middle. They and the axes are in the Cartesian frame of the primitive cell below. A small v is a vacancy.", "notes": ["Spin lies in the d shell of V. Except in high-spin d⁵ and octahedral d³, the missing orbital term can change its couplings by up to a factor of three, or even their sign."], "structure_in_HSE06": {"in_words": "One V lies on a 6-fold site of Ti, with 6 O at 1.93 to 2.07 Å.", "atoms_as_element_x_y_z_spin": ["V 0.00 0.00 0.00 1.80", "O 0.00 0.00 -1.93 -0.01", "O -1.91 0.00 0.47 0.01", "O 1.91 0.00 0.47 0.01", "O 0.00 -1.97 -0.39 0.03", "O 0.00 1.97 -0.39 0.03", "O 0.00 0.00 2.07 0.01"]}, "spin_on_all_atoms_by_element": {"HSE06": {"O": 0.08, "Ti": 0.12, "V": 1.8}, "DD-PBE0": {"O": 0.08, "Ti": 0.18, "V": 1.75}, "r²SCAN": {"O": 0.04, "Ti": 0.3, "V": 1.66}, "PBEsol": {"O": 0.04, "Ti": 0.52, "V": 1.44}}, "isotopes": {"⁵¹V": {"I": "7/2", "γ/2π_MHz/T": 11.213, "Q_barn": -0.052, "natural_abundance_percent": 99.75, "tests_on_radicals": {"with pure d spin": {"all_electron_a_in_HSE06_MHz": -278, "VASP's_error_percent": {"HSE06": 1, "PBEsol": 5}}}}, "¹⁷O": {"I": "5/2", "γ/2π_MHz/T": -5.774, "Q_barn": -0.0256, "natural_abundance_percent": 0.038, "tests_on_radicals": {"with s-like spin": {"all_electron_a_in_HSE06_MHz": -275, "VASP's_error_percent": {"HSE06": 3, "r²SCAN": 15, "PBEsol": 6}}, "with pure p spin": {"all_electron_a_in_HSE06_MHz": -58.8, "VASP's_error_percent": {"HSE06": 5, "r²SCAN": 69, "PBEsol": 19}}, "VASP's_error_in_b_in_HSE06_percent": 2}}, "⁴⁷Ti": {"I": "5/2", "γ/2π_MHz/T": -2.404, "Q_barn": 0.302, "natural_abundance_percent": 7.44, "tests_on_radicals": {"with pure d spin": {"all_electron_a_in_HSE06_MHz": 54.8, "VASP's_error_percent": {"HSE06": 21, "r²SCAN": -7}}, "with s-like spin": {"all_electron_a_in_HSE06_MHz": -40.1, "VASP's_error_percent": {"HSE06": -18, "r²SCAN": 28, "PBEsol": -20}}, "VASP's_error_in_b_in_HSE06_percent": 6}}}, "about_the_shells": "No symmetry was imposed on the runs. The approximate point group has those of the crystal's operations that keep the nearby atoms within 0.07 Å (0.2 Å in a flexible network, if its bonds match), and the main spins and their couplings within 15%, in HSE06 or on a mesh if one was run. Spins and tensors are averaged over it, since the supercell and its k-point often have less symmetry than the defect. Where they split like nuclei by more than that, the group found is too low. A shell is the nuclei of one element that lie about as far from the defect's middle and whose principal values match within about 5% of the largest, by symmetry or by chance. Its values are their mean, and its place, neighbours and axis are those of one of them. Only the defect's own atoms, those with the most spin and the most strongly coupled are given, and none that lies nearly as close to the defect's image in the next cell. The values are for one frozen structure, whose spin can be gathered on fewer atoms than ESR finds. A real centre that hops or tunnels between like distortions shows their average, and one on another of the host's sites may differ.", "approximate_point_group": "C2v", "shells": [{"nucleus": "⁵¹V", "count": 1, "role": "the defect's own and the one with the most spin in HSE06", "place_Å": "0.00 0.00 0.00", "neighbours": "6 O at 1.93 to 2.07 Å", "spin_on_each_atom": {"HSE06": 1.801, "DD-PBE0": 1.749, "r²SCAN": 1.66, "PBEsol": 1.436}, "spin_in_its_sphere_in_HSE06": {"s": 0.01, "p": 0.014, "d": 1.778}, "isotropic_a_MHz": {"HSE06": -134, "DD-PBE0": -127, "PBEsol": -93.8}, "core's_part_of_a_in_HSE06_MHz": -231, "axial_b_MHz": {"HSE06": 53.5, "DD-PBE0": 51.2, "r²SCAN": 46.1, "PBEsol": 39.9}, "principal_values_in_HSE06_MHz": [-191, -184, -26.8], "axis_of_b_in_HSE06": "0.00 1.00 0.00", "quadrupole_coupling_eQVzz/h_MHz": {"HSE06": 10.8, "DD-PBE0": 10.1, "r²SCAN": 8.9, "PBEsol": 6.9}, "η_in_HSE06": 0.15}, {"nucleus": "¹⁷O", "count": 1, "place_Å": "0.00 0.00 -1.93", "from_the_nearest_atom_with_the_most_spin_Å": 1.93, "neighbours": "1 V at 1.93 Å and 2 Ti at 1.94 to 1.95 Å", "spin_on_each_atom": {"HSE06": -0.005, "DD-PBE0": -0.006, "r²SCAN": -0.011, "PBEsol": -0.009}, "spin_in_its_sphere_in_HSE06": {"s": -0.001, "p": -0.017}, "isotropic_a_MHz": {"HSE06": 3.04, "DD-PBE0": 2.64, "r²SCAN": 2.21, "PBEsol": 2.18}, "core's_part_of_a_in_HSE06_MHz": -1.35, "axial_b_MHz": {"HSE06": -1.91, "DD-PBE0": -1.98, "r²SCAN": -2.11, "PBEsol": -2.33}, "principal_values_in_HSE06_MHz": [6.34, 3.54, -0.78], "axis_of_b_in_HSE06": "0.00 1.00 0.00", "quadrupole_coupling_eQVzz/h_MHz": {"HSE06": -0.98, "DD-PBE0": -0.76, "r²SCAN": -0.45, "PBEsol": 0.02}, "η_in_HSE06": 0.66}, {"nucleus": "¹⁷O", "count": 2, "place_Å": "-1.91 0.00 0.47", "from_the_nearest_atom_with_the_most_spin_Å": 1.97, "neighbours": "2 Ti at 1.88 to 1.95 Å and 1 V at 1.97 Å", "spin_on_each_atom": {"HSE06": 0.006, "DD-PBE0": 0.004, "r²SCAN": -0.004, "PBEsol": -0.005}, "spin_in_its_sphere_in_HSE06": {"s": -0.001, "p": -0.013}, "isotropic_a_MHz": {"HSE06": 4.79, "DD-PBE0": 4.56, "r²SCAN": 4.14, "PBEsol": 3.83}, "core's_part_of_a_in_HSE06_MHz": -0.89, "axial_b_MHz": {"HSE06": -0.66, "DD-PBE0": -0.42, "r²SCAN": -0.25, "PBEsol": -0.17}, "principal_values_in_HSE06_MHz": [5.78, 5.13, 3.47], "axis_of_b_in_HSE06": "0.00 1.00 0.00", "quadrupole_coupling_eQVzz/h_MHz": {"HSE06": -1.26, "DD-PBE0": -1.26, "r²SCAN": -1.27, "PBEsol": -1.49}, "η_in_HSE06": 0.93}, {"nucleus": "¹⁷O", "count": 1, "place_Å": "0.00 0.00 2.07", "from_the_nearest_atom_with_the_most_spin_Å": 2.07, "neighbours": "2 Ti at 1.88 to 1.89 Å and 1 V at 2.07 Å", "spin_on_each_atom": {"HSE06": 0.014, "DD-PBE0": 0.013, "r²SCAN": 0.011, "PBEsol": 0.015}, "spin_in_its_sphere_in_HSE06": {"p": -0.002}, "isotropic_a_MHz": {"HSE06": 1.34, "DD-PBE0": 1.26, "r²SCAN": 0.19, "PBEsol": 1.36}, "core's_part_of_a_in_HSE06_MHz": -0.01, "axial_b_MHz": {"HSE06": -1.38, "DD-PBE0": -1.29, "r²SCAN": -1.24, "PBEsol": -1.26}, "principal_values_in_HSE06_MHz": [2.95, 2.48, -1.42], "axis_of_b_in_HSE06": "0.00 1.00 0.00", "quadrupole_coupling_eQVzz/h_MHz": {"HSE06": 1.71, "DD-PBE0": 1.58, "r²SCAN": 1.46, "PBEsol": 1.31}, "η_in_HSE06": 0.59}, {"nucleus": "¹⁷O", "count": 2, "place_Å": "0.00 -1.97 -0.39", "from_the_nearest_atom_with_the_most_spin_Å": 2.01, "neighbours": "2 Ti at 1.85 to 1.93 Å and 1 V at 2.01 Å", "spin_on_each_atom": {"HSE06": 0.028, "DD-PBE0": 0.027, "r²SCAN": 0.026, "PBEsol": 0.024}, "spin_in_its_sphere_in_HSE06": {"s": -0.001, "p": 0.001}, "isotropic_a_MHz": {"HSE06": 1.69, "DD-PBE0": 1.54, "r²SCAN": -1.29, "PBEsol": 1.33}, "core's_part_of_a_in_HSE06_MHz": 0.28, "axial_b_MHz": {"HSE06": -0.91, "DD-PBE0": -1.05, "r²SCAN": -1.12, "PBEsol": -1.5}, "principal_values_in_HSE06_MHz": [2.92, 2.27, -0.13], "axis_of_b_in_HSE06": "0.00 -0.70 0.72", "quadrupole_coupling_eQVzz/h_MHz": {"HSE06": -1.01, "DD-PBE0": -1.02, "r²SCAN": -0.96, "PBEsol": -1.24}, "η_in_HSE06": 0.27}, {"nucleus": "⁴⁷Ti", "count": 2, "place_Å": "0.00 -1.90 -2.32", "from_the_nearest_atom_with_the_most_spin_Å": 3.0, "neighbours": "6 O at 1.93 to 2.01 Å", "spin_on_each_atom": {"HSE06": 0.007, "DD-PBE0": 0.009, "r²SCAN": 0.012, "PBEsol": 0.016}, "spin_in_its_sphere_in_HSE06": {"s": 0.001, "d": 0.006}, "isotropic_a_MHz": {"HSE06": -2.04, "DD-PBE0": -2.09, "r²SCAN": -2.33, "PBEsol": -2.29}, "core's_part_of_a_in_HSE06_MHz": 0.19, "axial_b_MHz": {"HSE06": -0.15, "DD-PBE0": -0.13, "r²SCAN": -0.09, "PBEsol": -0.08}, "principal_values_in_HSE06_MHz": [-2.35, -2.04, -1.74], "quadrupole_coupling_eQVzz/h_MHz": {"HSE06": 1.36, "DD-PBE0": 1.56, "r²SCAN": 1.8, "PBEsol": 2.11}}, {"nucleus": "⁴⁷Ti", "count": 2, "place_Å": "-3.75 0.00 0.06", "from_the_nearest_atom_with_the_most_spin_Å": 3.75, "neighbours": "6 O at 1.88 to 1.99 Å", "spin_on_each_atom": {"HSE06": 0.013, "DD-PBE0": 0.02, "r²SCAN": 0.03, "PBEsol": 0.039}, "spin_in_its_sphere_in_HSE06": {"d": 0.013}, "isotropic_a_MHz": {"HSE06": 0.73, "DD-PBE0": 0.92, "r²SCAN": 0.81, "PBEsol": 1.25}, "core's_part_of_a_in_HSE06_MHz": 0.4, "axial_b_MHz": {"HSE06": 0.14, "DD-PBE0": 0.21, "r²SCAN": 0.28, "PBEsol": 0.36}, "principal_values_in_HSE06_MHz": [1.01, 0.6, 0.57], "axis_of_b_in_HSE06": "-0.12 0.00 0.99", "quadrupole_coupling_eQVzz/h_MHz": {"HSE06": -9.83, "DD-PBE0": -9.6, "r²SCAN": -9.15, "PBEsol": -7.91}, "η_in_HSE06": 0.42}, {"nucleus": "¹⁷O", "count": 2, "place_Å": "0.00 -3.81 -1.96", "from_the_nearest_atom_with_the_most_spin_Å": 4.28, "neighbours": "3 Ti at 1.90 to 2.01 Å", "spin_on_each_atom": {"HSE06": 0.001, "DD-PBE0": 0.001, "r²SCAN": 0.001, "PBEsol": 0.001}, "isotropic_a_MHz": {"HSE06": -0.56, "DD-PBE0": -0.67, "r²SCAN": -0.73, "PBEsol": -0.91}, "core's_part_of_a_in_HSE06_MHz": 0.01, "axial_b_MHz": {"HSE06": 0.12, "DD-PBE0": 0.11, "r²SCAN": 0.1, "PBEsol": 0.06}, "principal_values_in_HSE06_MHz": [-0.78, -0.57, -0.33], "quadrupole_coupling_eQVzz/h_MHz": {"HSE06": -1.13, "DD-PBE0": -1.04, "r²SCAN": -0.91, "PBEsol": -0.77}, "η_in_HSE06": 0.75}], "agreement_between_methods": {"about": "Each is against HSE06. The overlap is 1 − Σ|s − s′|/Σ(|s| + |s′|) over all atoms, and is 1 where their spins are the same. The counts and the mean are over the shells above that have a principal value of 5 MHz or more in HSE06, and the mean is of the changes' sizes, in the principal value whose axis lies nearest to that of HSE06's largest.", "DD-PBE0": {"overlap_of_the_atoms'_spins": 0.97, "shells_with_the_same_sign_of_a": "3 of 3", "same_strongest_shell": true, "mean_change_in_the_largest_principal_value_percent": 5}, "r²SCAN": {"overlap_of_the_atoms'_spins": 0.91, "shells_with_the_same_sign_of_a": "3 of 3", "same_strongest_shell": true, "mean_change_in_the_largest_principal_value_percent": 12}, "PBEsol": {"overlap_of_the_atoms'_spins": 0.8, "shells_with_the_same_sign_of_a": "3 of 3", "same_strongest_shell": true, "mean_change_in_the_largest_principal_value_percent": 14}}, "host_crystal": {"space_group": "I4_1/amd", "primitive_cell_Å": ["-3.7775 0.0000 0.0000", "0.0000 -3.7775 0.0000", "1.8888 1.8888 4.7904"], "supercell_matrix": [[2, -1, 2], [1, -2, -2], [4, 1, 1]], "nearest_image_Å": 12.8}, "run_times": ["a rough start in PBEsol or PBEsol+U, an HSE06 relaxation, and the couplings in HSE06 and then in the three other methods, in VASP (162 atoms): 9,789 s on 16 vCPUs (AMD EPYC)."]}